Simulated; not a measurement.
{"formula": "Nb10Si6C", "space_group": "P-31m", "property": "Raman spectrum", "method": {"name": "harmonic modes at Γ, from force constants by perturbation theory in r²SCAN", "program": "The DFT code, with our own scripts for the modes and their symmetries", "known_error": "In our tests on 8 metals, half of 23 measured Raman lines were met within 2.1%, but three were 13 to 15% off."}, "notes": ["Only a few kinds of bond are examined in naming a mode's motion, so it may also stretch others.", "The lines' areas aren't calculated.", "The k-points can move a metal's low modes far: in our tests a denser mesh raised one by half in one metal, and made a large imaginary one real in another."], "caution": "Some of these results are doubtful; see the notes after them.", "structure": {"cell": {"a": 7.566, "c": 5.248}, "sites": [["Nb", "2c", "1/3", "2/3", 0], ["Nb", "2d", "1/3", "2/3", 0.5], ["Nb", "6k", 0.2415, 0, 0.2441], ["Si", "6k", 0.3998, 0, 0.7412], ["C", "1a", 0, 0, 0]], "relaxed_in": "r²SCAN", "starting_structure": "a guess, made by putting other elements into another crystal's structure, and relaxing or resizing it with learned potentials"}, "values": {"lines_allowed_by_symmetry": 12, "strongest_line_cm-1": null, "strongest_line_percent_of_area": null, "strongest_line_efficiency_1e-9_per_cm_per_sr": null, "total_efficiency_1e-9_per_cm_per_sr": null, "lines": [{"frequency_cm-1": 120, "symmetry": "Eg", "kinetic_energy_and_motion": "Nb 55%, Si 45%"}, {"frequency_cm-1": 150, "symmetry": "Eg", "kinetic_energy_and_motion": "Nb 93%; turns Nb₆C groups"}, {"frequency_cm-1": 165, "symmetry": "Eg", "kinetic_energy_and_motion": "Nb 89%"}, {"frequency_cm-1": 177, "symmetry": "A1g", "kinetic_energy_and_motion": "Nb 94%; bends Nb₆C groups"}, {"frequency_cm-1": 182, "symmetry": "Eg", "kinetic_energy_and_motion": "Nb 98%; stretches Nb–C antisymmetrically"}, {"frequency_cm-1": 220, "symmetry": "Eg", "kinetic_energy_and_motion": "Nb 96%"}, {"frequency_cm-1": 223, "symmetry": "A1g", "kinetic_energy_and_motion": "Nb 95%; stretches Nb–C symmetrically"}, {"frequency_cm-1": 263, "symmetry": "A1g", "kinetic_energy_and_motion": "Si 94%; stretches Nb–Si"}, {"frequency_cm-1": 302, "symmetry": "Eg", "kinetic_energy_and_motion": "Si 51%, Nb 49%; stretches Nb–Si"}, {"frequency_cm-1": 354, "symmetry": "A1g", "kinetic_energy_and_motion": "Si 95%; stretches Nb–Si"}, {"frequency_cm-1": 370, "symmetry": "Eg", "kinetic_energy_and_motion": "Si 84%, Nb 16%; stretches Nb–Si"}, {"frequency_cm-1": 414, "symmetry": "Eg", "kinetic_energy_and_motion": "Si 97%; stretches Nb–Si"}], "optical_modes_by_where_symmetry_allows_them": {"Raman": "4A1g + 8Eg", "infrared": "6A2u + 8Eu", "neither Raman nor infrared": "2A1u + 4A2g"}}, "ground_state": {"method": "r²SCAN", "program": "dft", "energy_above_hull_meV_per_atom": 0, "magnetic_order": "none"}, "notes_on_the_results": {"notes": ["In r²SCAN the crystal has no gap, so any laser would be in resonance.", "A separate calculation of its harmonic spectrum, by frozen waves, found no imaginary mode at its own wavevectors."]}, "run_times": {"this_property": ["r²SCAN DFPT Γ-point phonons with their ground state (17 atoms, 490 k-points): 25 min on 16 vCPUs (AMD EPYC)."]}}